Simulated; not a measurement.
{"formula": "CaCu4Sn2", "space_group": "I4/mcm", "property": "orbital make-up of the electronic states", "method": {"name": "r²SCAN, with Löwdin's projections of the states", "program": "our DFT code", "known_error": "In our tests on 61 crystals, our DFT code and VASP agreed within 0.05 eV on a centre and 1 point on a share nine times in ten, but another choice of orbitals often changes a share by 10 to 60% of itself, and typically moves a centre by 0.1 eV, or by 0.3 for an early metal's d and 0.7 for a metal's p."}, "notes": ["Our DFT code projects the states on free atoms' orbitals, made orthogonal by Löwdin's method, and our own script averages over energy, so counts and shares are approximate.", "A shell's centre is the mean energy of the middle 80% of its filled states, over all its element's atoms, and its marks are the means around their 10% and 90% points. Its count includes its share of the bonds, so a formally empty shell has one too.", "Energies are from the Fermi level, and states are counted down to −12 eV, or −17 for Sn 5s and Sn 5p. A shell may have gaps between its marks, so its centre is a mean and needn't be a level. Weight in a distant band can pull a mark far out, and the centre too.", "Densities of states are of both spins, and are converged to about 5%, except beside narrow peaks and in dips. Those at the Fermi level are averaged over about 0.1 eV, so beside a steep edge they take in its tail.", "The rest of the states lies in shells that aren't named, such as most elements' outer s, or in no orbital, as between the atoms. Most metals' empty p shells aren't projected on, so their neighbours' counts and shares take in part of that weight.", "The empty d shell of Ca is projected on for the shares, and not for the counts.", "The d shell of Ca is wide enough to take in part of the neighbours' states, so its weight at the Fermi level can be too high.", "These states are calculated without spin–orbit coupling, which would split Sn 5p."], "values": {"filled_shells": {"Cu 3d": {"electrons_per_atom": 9.8, "centre_eV": -3.39, "lower_mark_eV": -4.4, "upper_mark_eV": -2.4}, "Sn 5s": {"electrons_per_atom": 1.5, "centre_eV": -8.06, "lower_mark_eV": -10.0, "upper_mark_eV": -2.6}, "Sn 5p": {"electrons_per_atom": 3.6, "centre_eV": -3.29, "lower_mark_eV": -6.1, "upper_mark_eV": -0.6}}, "states_at_the_fermi_level_per_eV_per_atom": 0.28, "mean_states_per_eV_per_atom_in_ranges_from_the_fermi_level": {"−1.5 to 0 eV": 0.38, "−0.3 to 0 eV": 0.27, "0 to 0.3 eV": 0.24, "0 to 1.5 eV": 0.24}, "shares_at_the_fermi_level_percent": {"Sn 5p": 47, "Cu 3d": 19, "Ca 3d": 14, "Sn 5s": 4, "the rest": 15}, "states_at_the_fermi_level_per_eV_per_atom_of_its_element": {"Ca 3d": 0.28, "Cu 3d": 0.093, "Sn 5s": 0.042, "Sn 5p": 0.46}}, "structure": {"cell": {"a": 8.026, "c": 7.739}, "sites": [["Ca", "4a", 0, 0, 0.25], ["Cu", "16l", 0.1368, 0.6368, 0.1629], ["Sn", "8h", 0.3384, 0.8384, 0]], "relaxed_in": "r²SCAN", "starting_structure": "a calculated one from the Alexandria database"}, "ground_state": {"method": "r²SCAN", "program": "our DFT code", "energy_above_hull_meV_per_atom": 24, "magnetic_order": "none"}, "notes_on_the_results": {"notes": ["Within 1.5 eV of the Fermi level the density of states, per eV and atom and averaged over about 0.1 eV, is highest (0.47) at −1.35 eV. Within 1.5 eV of the Fermi level it is lowest (0.16) at +0.90 eV."]}, "run_times": {"this_property": ["Our DFT code, r²SCAN single point with density of states, 2 runs (14 atoms, 7×7×7 k-mesh, 12×12×12 k-mesh for the density of states): 21 to 66 s each on 16 vCPUs.", "Of these, the runs added for the analysis of the shells (methods run: r²SCAN) used 5.6 vCPU-minutes.", "Of these, the runs added for the analysis of the Fermi level (methods run: r²SCAN) used 18 vCPU-minutes.", "A calculation may also rest on runs that weren't added for it."]}}